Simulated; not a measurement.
{"formula": "Y2Mo3Si4", "space_group": "P2_1/c", "property": "surface energy and work function", "of": {"face": "(1 0 0)", "termination": "Si, with Y at 0.65 Å beneath it as cut"}, "method": {"name": "r²SCAN on a slab", "program": "dft", "known_error": "In our r²SCAN tests, work functions were 0.2 eV too low on average and up to 0.7 (37 faces of 16 crystals), and five elements' mean surface energies within 21% of measurement; compounds' are untested."}, "notes": ["The surface stress is rough: in our test on one face of a metal, it went from 0.8 to 1.9 N/m with the mesh and the thickness.", "The slab is bare and stoichiometric. A learned potential (PET-OMat) chose its cut and starting positions, from which r²SCAN relaxed it. A reconstruction may have been missed, and no other thickness was tried.", "The remaining notes are on the crystal's structure and ground state.", "A real form can lie above another if it is made at high pressure or temperature. DFT can also misrank two forms, as r²SCAN puts rutile above anatase, and hcp Co above bcc."], "caution": "The crystal's structure or ground state is in some doubt; see the notes after the results.", "structure": {"cell": {"a": 6.848, "b": 6.913, "c": 6.737, "beta": 108.86}, "sites": [["Y", "4e", 0.3088, 0.17, 0.4374], ["Mo", "2a", 0, 0, 0], ["Mo", "4e", 0.2497, 0.6624, 0.2513], ["Si", "4e", 0.0056, 0.6313, 0.8727], ["Si", "4e", 0.4094, 0.5454, 0.6307]], "relaxed_in": "r²SCAN", "starting_structure": "a calculated one from the Materials Project", "slab": {"atoms": 36, "thickness_A": 13.0, "surface_cell": {"a": 6.74, "b": 6.91, "gamma": 90.0}}}, "values": {"surface_energy_J_per_m2": 1.62, "work_function_eV": 4.12, "tensile_surface_stress_averaged_over_directions_N_per_m": 2.4, "outer_atoms_move_out_from_slab_middle_A": {"Si": -0.03}}, "ground_state": {"method": "r²SCAN", "program": "dft", "energy_above_hull_meV_per_atom": 7, "magnetic_order": "none"}, "notes_on_the_results": {"notes": ["The cut breaks 17.2 Y–Si (2.89 to 3.05 Å), 8.6 Mo–Si (2.64 Å), 8.6 Y–Mo (3.28 Å), 4.3 Si–Si (2.54 Å) and 4.3 Y–Y (3.42 Å) bonds per nm², for the two new faces together.", "The remaining notes are on the crystal's structure and ground state.", "The crystal lies 7 meV per atom above another structure of this formula, one built by analogy with a form of Lu₂Mo₃Si₄, in space group Pnma."]}, "run_times": {"this_property": ["The learned potential PET-OMat, first guess at the structure, which DFT may not use (18 atoms): 8 s on 4 vCPUs (AMD EPYC).", "The learned potential PET-OMat, screening and relaxations of candidate slabs, 3 runs (at most 112 atoms): from 51 s (1 face) to 3.8 min (15 faces) on 16 vCPUs (Intel Xeon), summing to 5.8 min.", "r²SCAN relaxation in a fixed cell, 4 runs (cell with vacuum): from 46 s (36 atoms, 36 k-points, 4 steps) to 2.2 min (72 atoms, 18 k-points, 6 steps) on 16 vCPUs (AMD EPYC), summing to 5.1 min.", "r²SCAN single point, 8 runs: from 28 s (18 atoms, 720 k-points) to 2.0 min (72 atoms, 32 k-points, cell with vacuum) on 16 vCPUs (AMD EPYC), summing to 7.8 min.", "Together these used 5.0 vCPU-hours.", "These runs were for 4 cuts of its faces together."]}}